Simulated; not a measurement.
{"material": "amorphous SiO₂/largely crystalline HfO₂ with an oxide layer of 75% Ac and 25% Ce", "family": "dipole layers between amorphous silica and largely crystalline hafnia", "design": {"dopant": "Ac", "codopant": "Ce", "share": 25}, "added_cations_1e14_per_cm2": {"Ac": 5.44, "Ce": 1.81}, "method": "Learned potentials made this structure. NEP89 quenched the two films, and PET-MAD relaxed them, and then, with every mass set to 25 u, melted the middle of the stack at 5000 K, held it at 3200 K for 4.5 ps, cooled it to 1400 K in 9 ps and then to 100 K, and relaxed it. r²SCAN at 500 eV (PAW, Γ point, dipole correction) then relaxed it for up to 12 steps, towards 0.12 eV/Å. Atoms tagged 0 stayed where the potentials put them, and those tagged 2 moved as one body. The undoped stacks' and crystalline oxides' values were calculated beforehand in the DFT code, with the same PAW files. A threshold shift is the vacuum step of a blank, which is the same stack with a layer of HfO₂, less this stack's.", "check_against_measurements": "This method missed its check: for six elements, differences between mean shifts were 0.32 V off, where 0.25 was allowed and predicting no change gives 0.44. That supports a large change's direction, and not its size. The other quantities are unchecked. No measured shift was compared for Ac. No measured shift was compared for Ce.", "limits": "There is no silicon channel, gate metal or fixed charge, and the layer was put at the interface by hand. The potentials have no explicit long-range electrostatics. PET-MAD's energies favour large dipoles more than r²SCAN's do, so it probably exaggerates differences between layers. The slab's free faces can set its gap. The melt's height is fixed by an assumed volume for each oxide, which the added thickness mostly repeats.", "note": "This is one small glass. Its step scatters from glass to glass by 0.6 to 1.2 V, depending on the layer, so only the mean of many is a prediction. A state's shares are as the DFT code divides it among the atoms, and another division would give other shares.", "zero_of_the_shifts": "The blank only adds HfO₂ to HfO₂, which should shift nothing, yet its vacuum step lies 0.26 ± 0.05 V from that of the stack with no layer, for an unknown cause. So the zero of these shifts is unsure by about that much, and those from the blank were mostly more negative than the measured ones.", "threshold_shift_of_all_cells_V": {"mean": -0.518, "standard_error": 0.067, "cells": 126, "mean_from_the_stack_with_no_layer": -0.249}, "r2SCAN": {"vacuum_step_hafnia_less_silica_eV": -1.439, "slab_gap_eV": 1.766, "highest_filled_state_shares": {"O": 0.9, "Si": 0.0, "Hf": 0.01, "Ac": 0.02, "Ce": 0.06}, "lowest_empty_state_shares": {"O": 0.04, "Si": 0.0, "Hf": 0.0, "Ac": 0.0, "Ce": 0.96}, "threshold_shift_V": -0.386, "largest_force_left_eV_per_angstrom": 0.06, "dopants": {"Ac": {"effective_coordination_number": 5.86, "oxygen_bond_angstrom": 2.542, "share_of_its_oxygens_on_Si": 0.43, "share_of_its_oxygens_on_Hf": 0.53}, "Ce": {"effective_coordination_number": 4.57, "oxygen_bond_angstrom": 2.202, "share_of_its_oxygens_on_Si": 0.4, "share_of_its_oxygens_on_Hf": 0.3}}, "Si_O_Si_bridges": 41, "oxygens_on_one_Si": 14, "O_O_bonds": 0}, "structure_from_the_learned_potentials": {"cell_angstrom": [10.5, 10.5, 30.0], "elements": "O Si O O O O O O Si Si O O O Si O O O Si O O Si O O O Si Si O Si Si Si Si O O O O O O Si Si O Si O Si O O O O O Si Si O O O Si O O O Si O O Si O Si O O Si Si O O O O O Hf O O O Hf O O O O O O O O O Hf O Hf O O O O O O O Hf O O O O O Hf O Hf O O O Hf O Hf Hf Hf O O O Hf O Hf Hf O O O Hf Hf O Hf O Hf O O Hf O O O Hf O Hf Hf Hf O Hf O O Ac O O Ce Ac O O O O Ac O Ac O O O O O Ac Ac Ce O", "tags": "110000110001111101010001101100011000100010010101110001001001010101101000212111222211222212122122111221111212222212121111211221222122111112122111111111111111111111111", "positions_angstrom": [[0.264, 3.911, 12.397], [0.831, 1.094, 9.516], [7.84, 9.416, 5.915], [8.157, 5.403, 7.704], [1.144, 0.239, 6.162], [3.814, 4.537, 5.902], [4.305, 9.808, 9.966], [6.534, 0.92, 10.047], [5.002, 1.686, 6.437], [2.759, 5.348, 6.865], [5.724, 2.92, 5.691], [5.453, 7.768, 16.151], [4.591, 2.044, 12.815], [2.42, 8.464, 13.445], [5.472, 9.856, 14.357], [2.271, 8.062, 10.572], [7.448, 3.324, 9.213], [9.901, 5.088, 11.63], [1.737, 1.59, 8.284], [10.064, 8.561, 10.469], [8.158, 5.497, 6.076], [0.932, 2.723, 5.964], [3.029, 6.828, 6.283], [9.278, 4.798, 10.163], [8.474, 0.289, 16.381], [9.995, 9.21, 8.967], [7.877, 1.677, 17.042], [1.374, 2.805, 11.898], [6.322, 9.556, 6.481], [4.019, 7.942, 6.899], [8.679, 4.283, 8.754], [5.364, 5.76, 10.193], [0.52, 6.22, 11.293], [1.177, 5.092, 6.764], [6.14, 9.698, 8.099], [0.122, 8.522, 5.919], [0.916, 8.348, 12.768], [4.744, 5.787, 8.761], [5.435, 4.437, 6.146], [9.903, 0.354, 9.017], [4.384, 3.375, 11.88], [5.652, 0.36, 5.82], [0.051, 3.935, 6.541], [4.782, 4.676, 12.772], [9.838, 3.474, 7.936], [5.148, 3.078, 10.459], [8.956, 8.503, 7.955], [1.782, 0.101, 10.406], [0.792, 7.776, 11.238], [6.135, 2.371, 9.384], [4.578, 7.365, 8.335], [5.369, 8.294, 6.067], [9.338, 4.465, 5.588], [2.94, 9.556, 10.75], [8.583, 6.984, 5.676], [2.973, 9.179, 6.808], [0.552, 2.252, 10.588], [1.333, 9.26, 6.765], [5.412, 1.902, 7.982], [2.786, 3.46, 11.473], [9.041, 8.372, 6.333], [3.24, 9.54, 12.391], [1.845, 1.586, 6.664], [6.592, 8.998, 10.903], [5.596, 4.886, 7.708], [5.684, 9.343, 15.904], [5.949, 9.922, 9.723], [3.397, 1.702, 6.254], [9.072, 0.519, 14.881], [3.217, 5.222, 8.447], [0.969, 8.95, 8.322], [6.674, 5.241, 5.447], [6.511, 7.947, 24.126], [8.173, 2.721, 20.742], [10.467, 6.208, 24.5], [8.752, 6.16, 20.988], [6.787, 3.383, 16.46], [4.787, 5.732, 17.836], [2.409, 9.704, 24.547], [5.214, 9.696, 24.496], [2.727, 4.449, 22.723], [0.008, 4.46, 22.537], [3.738, 9.75, 20.906], [3.146, 8.384, 18.731], [2.409, 6.198, 24.541], [7.983, 0.95, 22.736], [6.509, 0.947, 24.123], [7.655, 9.701, 24.553], [7.94, 4.634, 19.862], [0.014, 0.951, 22.54], [7.619, 4.732, 17.823], [10.459, 2.712, 24.491], [2.733, 0.949, 22.732], [7.27, 9.694, 16.138], [5.264, 7.941, 22.538], [7.986, 7.954, 22.742], [8.121, 5.643, 14.627], [0.664, 2.181, 17.548], [5.996, 3.608, 19.657], [5.257, 4.446, 22.53], [2.403, 2.703, 24.542], [6.457, 6.085, 19.907], [2.422, 0.977, 20.549], [1.18, 9.889, 20.07], [4.578, 5.129, 19.685], [0.016, 7.965, 22.547], [3.192, 0.81, 18.728], [7.98, 4.455, 22.73], [3.847, 6.198, 23.013], [7.65, 2.7, 24.542], [9.098, 6.204, 23.026], [1.26, 4.453, 24.12], [6.642, 6.723, 17.533], [5.262, 0.943, 22.535], [2.323, 1.194, 15.805], [5.212, 6.192, 24.492], [7.737, 7.846, 20.344], [2.122, 4.049, 15.891], [4.719, 9.731, 18.924], [2.272, 8.039, 20.484], [5.208, 2.699, 24.489], [7.961, 3.537, 14.877], [1.074, 6.524, 20.32], [1.265, 7.954, 24.13], [1.26, 0.953, 24.125], [1.57, 1.848, 13.184], [3.849, 9.7, 23.019], [7.655, 6.197, 24.551], [9.093, 2.704, 23.017], [1.036, 2.416, 20.426], [10.465, 9.712, 24.511], [3.844, 2.7, 23.012], [6.134, 0.572, 19.589], [8.682, 9.549, 20.808], [2.67, 4.365, 19.276], [0.981, 4.556, 20.35], [3.261, 7.104, 13.502], [6.505, 4.448, 24.118], [6.088, 1.982, 20.815], [9.102, 9.704, 23.031], [2.734, 7.952, 22.735], [9.824, 6.16, 17.369], [4.016, 2.39, 20.947], [3.719, 6.466, 20.895], [3.935, 5.505, 15.41], [9.887, 5.116, 15.63], [0.817, 7.298, 17.123], [2.665, 2.735, 17.47], [5.325, 6.956, 12.072], [6.332, 5.321, 15.641], [8.529, 7.198, 18.649], [6.227, 8.386, 18.893], [8.813, 5.502, 12.713], [7.649, 9.561, 13.245], [4.838, 3.03, 16.275], [0.003, 2.796, 15.132], [4.723, 10.154, 16.916], [9.965, 4.628, 19.05], [9.589, 10.205, 17.402], [7.195, 7.384, 13.589], [8.273, 6.952, 16.213], [9.609, 0.941, 19.519], [1.547, 9.507, 17.106], [3.559, 0.883, 14.225], [2.393, 9.237, 14.829]]}, "structure_after_r2SCAN": {"cell_angstrom": [10.5, 10.5, 30.0], "elements": "O Si O O O O O O Si Si O O O Si O O O Si O O Si O O O Si Si O Si Si Si Si O O O O O O Si Si O Si O Si O O O O O Si Si O O O Si O O O Si O O Si O Si O O Si Si O O O O O Hf O O O Hf O O O O O O O O O Hf O Hf O O O O O O O Hf O O O O O Hf O Hf O O O Hf O Hf Hf Hf O O O Hf O Hf Hf O O O Hf Hf O Hf O Hf O O Hf O O O Hf O Hf Hf Hf O Hf O O Ac O O Ce Ac O O O O Ac O Ac O O O O O Ac Ac Ce O", "tags": "110000110001111101010001101100011000100010010101110001001001010101101000212111222211222212122122111221111212222212121111211221222122111112122111111111111111111111111", "positions_angstrom": [[0.222, 3.994, 12.331], [0.788, 1.14, 9.497], [7.84, 9.416, 5.915], [8.157, 5.403, 7.704], [1.144, 0.239, 6.162], [3.814, 4.537, 5.902], [4.256, 9.907, 9.883], [6.492, 0.967, 10.061], [5.002, 1.686, 6.437], [2.759, 5.348, 6.865], [5.724, 2.92, 5.691], [5.294, 7.935, 15.909], [4.507, 2.165, 12.703], [2.348, 8.657, 13.367], [5.341, 9.959, 14.05], [2.271, 8.136, 10.53], [7.448, 3.324, 9.213], [9.903, 5.198, 11.562], [1.737, 1.59, 8.284], [10.031, 8.568, 10.454], [8.158, 5.497, 6.076], [0.932, 2.723, 5.964], [3.029, 6.828, 6.283], [9.309, 4.871, 10.1], [8.308, 0.44, 16.176], [9.995, 9.21, 8.967], [7.71, 1.843, 16.792], [1.329, 2.9, 11.793], [6.322, 9.556, 6.481], [4.019, 7.942, 6.899], [8.679, 4.283, 8.754], [5.374, 5.767, 10.18], [0.585, 6.271, 11.25], [1.177, 5.092, 6.764], [6.14, 9.698, 8.099], [0.122, 8.522, 5.919], [0.85, 8.486, 12.699], [4.744, 5.787, 8.761], [5.435, 4.437, 6.146], [9.903, 0.354, 9.017], [4.303, 3.496, 11.774], [5.652, 0.36, 5.82], [0.051, 3.935, 6.541], [4.641, 4.787, 12.691], [9.838, 3.474, 7.936], [5.092, 3.156, 10.376], [8.956, 8.503, 7.955], [1.724, 0.164, 10.395], [0.798, 7.835, 11.203], [6.112, 2.41, 9.377], [4.578, 7.365, 8.335], [5.369, 8.294, 6.067], [9.338, 4.465, 5.588], [2.907, 9.646, 10.691], [8.583, 6.984, 5.676], [2.973, 9.179, 6.808], [0.471, 2.324, 10.52], [1.333, 9.26, 6.765], [5.412, 1.902, 7.982], [2.715, 3.567, 11.319], [9.041, 8.372, 6.333], [3.199, 9.676, 12.311], [1.845, 1.586, 6.664], [6.543, 9.035, 10.826], [5.596, 4.886, 7.708], [5.546, 9.487, 15.598], [5.906, 9.982, 9.689], [3.397, 1.702, 6.254], [9.029, 0.663, 14.728], [3.217, 5.222, 8.447], [0.969, 8.95, 8.322], [6.674, 5.241, 5.447], [6.262, 8.242, 23.825], [7.987, 3.008, 20.51], [10.219, 6.504, 24.198], [8.547, 6.452, 20.714], [6.607, 3.548, 16.209], [4.607, 5.88, 17.598], [2.16, 10.0, 24.245], [4.965, 9.991, 24.194], [2.479, 4.744, 22.421], [-0.24, 4.756, 22.235], [3.555, 10.02, 20.624], [2.978, 8.648, 18.446], [2.161, 6.494, 24.239], [7.735, 1.246, 22.434], [6.261, 1.243, 23.821], [7.407, 9.996, 24.251], [7.743, 4.905, 19.61], [-0.234, 1.247, 22.238], [7.441, 4.887, 17.592], [10.211, 3.007, 24.189], [2.485, 1.245, 22.43], [7.13, 9.854, 15.816], [5.016, 8.237, 22.236], [7.738, 8.25, 22.44], [7.974, 5.81, 14.432], [0.467, 2.248, 17.346], [5.811, 3.854, 19.411], [5.008, 4.742, 22.228], [2.155, 2.999, 24.24], [6.244, 6.339, 19.642], [2.242, 1.227, 20.258], [1.002, 10.156, 19.798], [4.385, 5.361, 19.457], [-0.232, 8.261, 22.245], [3.04, 1.043, 18.442], [7.732, 4.751, 22.428], [3.599, 6.494, 22.712], [7.402, 2.996, 24.24], [8.85, 6.5, 22.724], [1.011, 4.748, 23.818], [6.454, 6.891, 17.28], [5.014, 1.238, 22.233], [2.187, 1.427, 15.653], [4.964, 6.487, 24.19], [7.535, 8.124, 20.041], [1.908, 4.218, 15.753], [4.545, 9.982, 18.592], [2.089, 8.311, 20.182], [4.96, 2.995, 24.187], [7.776, 3.681, 14.634], [0.884, 6.795, 20.094], [1.017, 8.25, 23.828], [1.012, 1.248, 23.823], [1.547, 1.931, 13.054], [3.601, 9.995, 22.717], [7.407, 6.493, 24.249], [8.845, 3.0, 22.715], [0.896, 2.691, 20.165], [10.217, 10.008, 24.209], [3.596, 2.996, 22.71], [5.928, 0.84, 19.308], [8.452, 9.83, 20.538], [2.468, 4.646, 19.019], [0.798, 4.831, 20.118], [3.136, 7.275, 13.421], [6.257, 4.744, 23.816], [5.9, 2.23, 20.543], [8.854, 10.0, 22.729], [2.486, 8.247, 22.433], [9.649, 6.363, 17.14], [3.814, 2.679, 20.643], [3.519, 6.747, 20.614], [3.778, 5.619, 15.162], [9.715, 5.283, 15.43], [0.596, 7.543, 16.917], [2.491, 2.965, 17.293], [5.222, 7.128, 11.978], [6.178, 5.48, 15.453], [8.308, 7.367, 18.392], [6.042, 8.639, 18.608], [8.79, 5.66, 12.572], [7.672, 9.719, 13.063], [4.659, 3.136, 16.006], [-0.162, 2.943, 14.923], [4.608, 10.376, 16.58], [9.786, 4.865, 18.83], [9.313, 10.31, 17.267], [7.145, 7.524, 13.413], [8.1, 7.128, 15.989], [9.403, 1.259, 19.242], [1.276, 9.814, 16.924], [3.497, 1.059, 14.163], [2.302, 9.491, 14.708]]}, "run_times": ["melt and quench of 2 cells with the learned potential PET-MAD, 64 runs (165 atoms): 2,107 to 7,137 s each on 4 vCPUs (AMD EPYC, Intel Xeon).", "r²SCAN relaxation, 128 runs (165 atoms): 450 to 18,720 s each on 16 vCPUs (AMD EPYC, Intel Xeon).", "HSE06 single point, 4 runs (165 atoms): 809 to 3,202 s each on 16 vCPUs (AMD EPYC, Intel Xeon)."]}